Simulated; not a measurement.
{"formula": "VIr3Ga2", "space_group": "P4/mmm", "property": "electric field gradients and quadrupole couplings", "method": {"name": "r²SCAN", "program": "dft", "known_error": "These runs use the DFT code's usual PAW data, as the ground state did."}, "notes": ["The gradients are for atoms at rest. Vzz is the tensor's principal value of largest size. A coupling is the size of eQVzz/h, for the isotope's tabulated quadrupole moment Q (Stone, IAEA, INDC(NDS)-0833, 2021). A site's number counts its element's sites in the structure's order.", "Spin–orbit coupling is left out, which can move the gradients at and beside Ir. In our tests it moved some heavy elements' by next to nothing, and Bi's in Bi₂Se₃ by over half.", "The gradients are those of the magnetic state, whose order, uneven filling of the orbitals or slight distortion can give a site a gradient or an asymmetry that the structure's symmetry forbids. Where it makes a site's atoms differ, the largest is given. An NQR line leaves out the hyperfine field of that order, which would split it.", "The remaining notes are on the crystal's structure and ground state.", "r²SCAN can give a metal moments that are too large, or that the real one lacks, and can choose the wrong order."], "caution": "Some of these results are doubtful; see the notes after them.", "values": {"sites": {"V": {"Vzz_1e21_V_per_m2": 0.85, "asymmetry": 0.11, "isotope": "51V", "quadrupole_coupling_size_MHz": 1.07, "highest_NQR_line_MHz": 0.229}, "Ir1": {"Vzz_1e21_V_per_m2": 18.6, "asymmetry": 0.0, "Vzz_axis": "along c", "isotope": "191Ir", "quadrupole_coupling_size_MHz": 366, "highest_NQR_line_MHz": 183}, "Ir2": {"Vzz_1e21_V_per_m2": 12.9, "asymmetry": 0.01, "Vzz_axis": "along c", "isotope": "191Ir", "quadrupole_coupling_size_MHz": 255, "highest_NQR_line_MHz": 128}, "Ga": {"Vzz_1e21_V_per_m2": -2.25, "asymmetry": 0.04, "isotope": "69Ga", "quadrupole_coupling_size_MHz": 9.3, "highest_NQR_line_MHz": 4.65}}}, "structure": {"cell": {"a": 2.865, "c": 10.108}, "sites": [["V", "1a", 0, 0, 0], ["Ir", "1d", 0.5, 0.5, 0.5], ["Ir", "2h", 0.5, 0.5, 0.1717], ["Ga", "2g", 0, 0, 0.337]], "relaxed_in": "r²SCAN", "starting_structure": "a calculated one from the Alexandria database"}, "ground_state": {"method": "r²SCAN", "program": "dft", "energy_above_hull_meV_per_atom": 46, "magnetic_order": "antiferromagnetic"}, "notes_on_the_results": {"notes": ["By Löwdin's projections in the DFT code, Ir1's d orbitals hold 8.16 electrons, and dxy + dx²−y² − (dxz + dyz)/2 − dz² is −0.03, with z along the axis of Vzz; Ir2's d orbitals hold 8.05 electrons, and dxy + dx²−y² − (dxz + dyz)/2 − dz² is −0.09, with z along the axis of Vzz. These counts move charge from anions to cations, so they compare only between sites with like neighbours, and to about 0.03 electron. A positive imbalance makes Vzz more positive, but uneven p orbitals, which aren't counted, often outweigh it.", "The gradient at Ir1 and Ir2 is less sure than the known error says.", "At V and Ga, a coarser mesh of k-points may change the gradient by up to a quarter, or by 0.04 × 10²¹ V/m² where it is small.", "The remaining notes are on the crystal's structure and ground state.", "In its magnetic order, a distortion shifts atoms by up to 0.03 Å, which is averaged out in the structure that is given."]}, "run_times": {"this_property": ["r²SCAN single point with electric field gradients (24 atoms, 600 k-points, spin-polarised): 5.2 min on 16 vCPUs (Intel Xeon).", "r²SCAN single point with electric field gradients on a coarser k-mesh as a check (24 atoms, 280 k-points, spin-polarised): 91 s on 16 vCPUs (Intel Xeon).", "r²SCAN single point (24 atoms, 288 k-points, spin-polarised): 81 s on 16 vCPUs (AMD EPYC).", "Together these used 2.1 vCPU-hours."]}}